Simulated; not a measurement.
{"formula": "Rb2MgGeCl6", "space_group": "Fm-3m", "property": "effective masses", "method": {"name": "r²SCAN+rVV10 without spin–orbit coupling or phonons, as the bare bands' conductivity masses, averaged over each edge's carriers at 300 K", "program": "The DFT code and BoltzTraP2 26.3.1", "known_error": "In our tests against HSE06 with spin–orbit coupling, r²SCAN's mean masses were 8% off for the electrons of 12 semiconductors and 13% off for the holes of nine, which were mostly too light."}, "notes": ["The distance to the next band is the least at one k-point, among the states within 0.1 eV of the edge.", "The remaining notes are on the crystal's structure and ground state.", "The gap of a halide in r²SCAN+rVV10 is typically 25 to 35% too narrow, by our tests."], "values": {"electron_mass_mₑ": 0.46, "electron_density_of_states_mass_mₑ": 1.2, "effective_density_of_conduction_states_at_300_K_per_cm3": 3.1e+19, "conduction_bottom_at": "L", "distance_to_the_next_conduction_band_eV": 1.37, "hole_mass_mₑ": 1.5, "hole_density_of_states_mass_mₑ": 7.2, "effective_density_of_valence_states_at_300_K_per_cm3": 4.8e+20, "valence_top_at": "W", "distance_to_the_next_valence_band_eV": 0.97}, "structure": {"cell": {"a": 10.194}, "sites": [["Rb", "8c", 0.25, 0.25, 0.25], ["Mg", "4a", 0, 0, 0], ["Ge", "4b", 0.5, 0.5, 0.5], ["Cl", "24e", 0.2434, 0, 0]], "relaxed_in": "r²SCAN+rVV10", "starting_structure": "a calculated one from the Alexandria database"}, "ground_state": {"method": "r²SCAN+rVV10", "program": "dft", "energy_above_hull_meV_per_atom": 41, "magnetic_order": "none"}, "run_times": {"this_property": ["r²SCAN+rVV10 single point with band energies, 3 runs (10 atoms, 4×4×4 k-mesh): from 5 s (bands at 16 k-points) to 8 s (bands at 1 k-point) on 4 vCPUs (Intel Xeon), summing to 18 s.", "r²SCAN+rVV10 single point with band energies, 4 runs (10 atoms, 4×4×4 k-mesh): from 4 s (bands at 93 k-points) to 19 s (bands at 320 k-points) on 16 vCPUs, summing to 45 s.", "BoltzTraP2, band interpolation and Boltzmann transport (10 atoms, 2 bands, 301 irreducible k-points): 9 s on 4 vCPUs (AMD EPYC).", "Together these used 14 vCPU-minutes."]}}